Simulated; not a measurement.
{"material": "amorphous Ga₀.₉Zr₀.₁O₁.₅₅ on GaSb", "family": "amorphous insulators on silicon, germanium and other cubic channels", "design": {"channel": "GaSb", "host": "Ga", "guest": "Zr", "share": 0.1, "nitrogen": 0}, "what": "one cell of amorphous Ga₀.₉Zr₀.₁O₁.₅₅", "formula": "Ga42Zr5O73", "method": "Quenched from the melt with the learned potential PET-MAD, which also gave the vibrations, and relaxed with its cell in r²SCAN (our DFT code). The gap with vibrations is from one snapshot, so its difference from the gap at rest is noisy. A gap is at Γ. It passes over one filled level for every 20 anions, and up to as many empty ones that are spread over fewer than ten atoms. The optical permittivity is from r²SCAN in VASP.", "check_against_measurements": {"summary": "This method failed its check, against internal photoemission from one group on 12 channels and photoemission from seven groups on silicon. Between channels, a change in the insulator's conduction edge over the channel's valence edge was 0.68 eV off (root mean square), where 0.5 was allowed and predicting no change gives 0.70. A change of insulator was 0.69 eV off for electrons, against 0.64, and 0.87 for holes, against 0.92. Without silica, both were about twice as far off as predicting no change. Against internal photoemission, the conduction edges of insulators other than silica lay 0.5 eV too low on silicon, on average, and 0.5 eV too high on germanium. Barriers for holes were 0.7 eV too high on average, and Al₂O₃'s and HfO₂'s on silicon 0.9 to 2.3 eV too high. Nine of the alloy channels weren't compared, SiGe among them. The channel's gap, which the barrier for electrons subtracts, is unchecked, as are the density, the permittivity and the bonds.", "properties": {}}, "caveats": ["By our own rule, a cell is partly crystallised if its cations' strongest Bragg peak is over half a perfect crystal's. Glassy ones have 0.15 to 0.4 of it, and some lie between.", "The hybrid's gaps of these glasses can miss those of real films by about 2 eV either way. Silica's is 9.9 eV against a measured 8.9 (Afanas'ev and Stesmans, 2000)."], "quench_ps": 14.7, "partly_crystallised": false, "density_g_cm3": 5.227, "optical_permittivity_zz": 3.64, "gap_ev": {"r2scan": 2.927, "hse06": 4.071, "dielectric_dependent_pbe0": 5.059, "dielectric_dependent_pbe0_with_vibrations": 4.588}, "cations": {"Ga": {"anions_around": 4.548, "median_bond_angstrom": 1.884}, "Zr": {"anions_around": 6.8, "median_bond_angstrom": 2.139}}, "largest_force_left_ev_angstrom": 0.04, "structure_from_learned_potential": {"lattice_angstrom": [[11.346, 0.0, 0.0], [0.0, 11.346, 0.0], [0.0, 0.0, 11.346]], "sites_fractional": [["O", 0.7803, 0.3445, 0.394], ["O", 0.6631, 0.0395, 0.0807], ["O", 0.9544, 0.6481, 0.7435], ["O", 0.5454, 0.3316, 0.3323], ["O", 0.0232, 0.8368, 0.5741], ["O", 0.938, 0.5137, 0.3603], ["O", 0.8013, 0.4727, 0.147], ["Ga", 0.5178, 0.0483, 0.1568], ["O", 0.5449, 0.7959, 0.3277], ["O", 0.1041, 0.1036, 0.6722], ["O", 0.1174, 0.5086, 0.5561], ["O", 0.9434, 0.9115, 0.799], ["O", 0.4867, 0.0326, 0.3164], ["O", 0.4411, 0.1794, 0.0966], ["Ga", 0.3578, 0.9174, 0.9627], ["O", 0.6192, 0.8554, 0.8683], ["Ga", 0.7158, 0.6111, 0.1766], ["Ga", 0.0364, 0.8075, 0.7351], ["Zr", 0.7685, 0.5064, 0.4864], ["Zr", 0.1714, 0.7519, 0.0741], ["O", 0.3111, 0.7265, 0.201], ["Ga", 0.6152, 0.7039, 0.9359], ["Ga", 0.2375, 0.4091, 0.9254], ["Ga", 0.6401, 0.2437, 0.4367], ["Ga", 0.4144, 0.1861, 0.8887], ["Zr", 0.5491, 0.5595, 0.6687], ["Ga", 0.5378, 0.4142, 0.8952], ["O", 0.898, 0.4373, 0.5923], ["O", 0.8686, 0.2659, 0.0202], ["Ga", 0.1318, 0.449, 0.1874], ["Ga", 0.5234, 0.9396, 0.7487], ["Ga", 0.9902, 0.968, 0.2648], ["O", 0.1666, 0.7161, 0.7505], ["O", 0.9058, 0.8472, 0.3467], ["Zr", 0.9721, 0.6853, 0.2912], ["Zr", 0.701, 0.2221, 0.7752], ["Ga", 0.3977, 0.8101, 0.5584], ["O", 0.7261, 0.8856, 0.5273], ["O", 0.029, 0.3424, 0.2605], ["O", 0.7238, 0.2576, 0.5933], ["Ga", 0.7967, 0.1352, 0.116], ["O", 0.258, 0.1536, 0.9325], ["Ga", 0.0693, 0.4105, 0.4198], ["O", 0.7862, 0.0871, 0.8589], ["O", 0.1298, 0.3387, 0.8224], ["Ga", 0.395, 0.0685, 0.4621], ["O", 0.9179, 0.0908, 0.2028], ["O", 0.3862, 0.3574, 0.9205], ["O", 0.4982, 0.1969, 0.5185], ["Ga", 0.3998, 0.406, 0.365], ["Ga", 0.4244, 0.2948, 0.6215], ["O", 0.208, 0.5675, 0.9269], ["Ga", 0.9439, 0.0692, 0.768], ["Ga", 0.1229, 0.1293, 0.5059], ["O", 0.8827, 0.0877, 0.6092], ["O", 0.4273, 0.5669, 0.3299], ["O", 0.5783, 0.4243, 0.0593], ["O", 0.0353, 0.1339, 0.8997], ["Ga", 0.5522, 0.6406, 0.4038], ["O", 0.6951, 0.2553, 0.165], ["O", 0.2706, 0.169, 0.4617], ["Ga", 0.7308, 0.0455, 0.5752], ["Ga", 0.2726, 0.5443, 0.5823], ["O", 0.8802, 0.6647, 0.5009], ["O", 0.5286, 0.702, 0.5537], ["O", 0.204, 0.4816, 0.3373], ["O", 0.9494, 0.4735, 0.8898], ["Ga", 0.5274, 0.3118, 0.1691], ["Ga", 0.4681, 0.7735, 0.1836], ["O", 0.5713, 0.2306, 0.8921], ["O", 0.345, 0.2073, 0.7299], ["O", 0.6244, 0.0604, 0.7012], ["O", 0.0915, 0.6051, 0.1657], ["O", 0.343, 0.7545, 0.9575], ["Ga", 0.8706, 0.3821, 0.2645], ["O", 0.0759, 0.0057, 0.4028], ["O", 0.0612, 0.8425, 0.1774], ["Ga", 0.2792, 0.2308, 0.1395], ["O", 0.5425, 0.5851, 0.8558], ["Ga", 0.8733, 0.8298, 0.5048], ["O", 0.4956, 0.9494, 0.539], ["O", 0.5905, 0.6916, 0.1007], ["Ga", 0.3171, 0.6965, 0.809], ["O", 0.4098, 0.8189, 0.7247], ["O", 0.8412, 0.9055, 0.0257], ["O", 0.6997, 0.6054, 0.3375], ["Ga", 0.9807, 0.5793, 0.6012], ["O", 0.0303, 0.7225, 0.9593], ["Ga", 0.1877, 0.1882, 0.7814], ["O", 0.7273, 0.5666, 0.6811], ["O", 0.5946, 0.4918, 0.5057], ["Ga", 0.7373, 0.3659, 0.0402], ["O", 0.718, 0.4018, 0.8728], ["Ga", 0.8812, 0.7574, 0.0086], ["O", 0.448, 0.9126, 0.1006], ["O", 0.3037, 0.6798, 0.4997], ["O", 0.7731, 0.6571, 0.9292], ["O", 0.8519, 0.6981, 0.1586], ["O", 0.8921, 0.2568, 0.7603], ["O", 0.3538, 0.4111, 0.5248], ["O", 0.5317, 0.3821, 0.7156], ["Ga", 0.8956, 0.2659, 0.5925], ["Ga", 0.1352, 0.0716, 0.0133], ["Ga", 0.722, 0.9635, 0.9418], ["Ga", 0.9757, 0.3029, 0.8957], ["O", 0.1798, 0.3536, 0.0684], ["Ga", 0.81, 0.5358, 0.82], ["O", 0.3591, 0.5685, 0.7159], ["O", 0.1265, 0.7289, 0.3732], ["Ga", 0.2705, 0.6425, 0.34], ["O", 0.3594, 0.3482, 0.2174], ["O", 0.1963, 0.9213, 0.9915], ["O", 0.179, 0.1109, 0.1614], ["Ga", 0.5981, 0.9378, 0.4072], ["Ga", 0.1409, 0.866, 0.4614], ["O", 0.0309, 0.268, 0.4959], ["O", 0.6904, 0.0841, 0.4204], ["Ga", 0.0614, 0.5935, 0.8628], ["O", 0.2872, 0.917, 0.4956], ["O", 0.4382, 0.0175, 0.8674]]}, "structure_after_r2scan": {"lattice_angstrom": [[11.279, -0.216, 0.157], [-0.216, 11.014, 0.2], [0.157, 0.2, 11.652]], "sites_fractional": [["O", 0.7639, 0.3534, 0.3883], ["O", 0.6626, 0.039, 0.0901], ["O", 0.9528, 0.6547, 0.7423], ["O", 0.5137, 0.3197, 0.3304], ["O", 0.0293, 0.8426, 0.5666], ["O", 0.9322, 0.5245, 0.3568], ["O", 0.8063, 0.4782, 0.1436], ["Ga", 0.5149, 0.0506, 0.1635], ["O", 0.5459, 0.7911, 0.3266], ["O", 0.1228, 0.1039, 0.6423], ["O", 0.1131, 0.5207, 0.5628], ["O", 0.9469, 0.9049, 0.8022], ["O", 0.4914, 0.0309, 0.3188], ["O", 0.4376, 0.1874, 0.1225], ["Ga", 0.3661, 0.9128, 0.9679], ["O", 0.6129, 0.8581, 0.8841], ["Ga", 0.7188, 0.6148, 0.1811], ["Ga", 0.0428, 0.8181, 0.7221], ["Zr", 0.7655, 0.5097, 0.4849], ["Zr", 0.1834, 0.7323, 0.0688], ["O", 0.3161, 0.7159, 0.1996], ["Ga", 0.6119, 0.6982, 0.9436], ["Ga", 0.2333, 0.4081, 0.9264], ["Ga", 0.6286, 0.2524, 0.4345], ["Ga", 0.4063, 0.1887, 0.8842], ["Zr", 0.5518, 0.5606, 0.6728], ["Ga", 0.5409, 0.4118, 0.9056], ["O", 0.9, 0.4368, 0.5775], ["O", 0.8718, 0.2579, 0.0167], ["Ga", 0.146, 0.4261, 0.1954], ["Ga", 0.526, 0.9375, 0.7599], ["Ga", 0.0253, 0.9896, 0.2468], ["O", 0.1688, 0.7248, 0.7567], ["O", 0.933, 0.8543, 0.342], ["Zr", 0.9864, 0.697, 0.2764], ["Zr", 0.6956, 0.2315, 0.7729], ["Ga", 0.4063, 0.8117, 0.5588], ["O", 0.7338, 0.8915, 0.5133], ["O", 0.0194, 0.3399, 0.2707], ["O", 0.7268, 0.2594, 0.5969], ["Ga", 0.802, 0.1319, 0.1269], ["O", 0.2693, 0.1509, 0.9706], ["Ga", 0.0535, 0.4246, 0.4267], ["O", 0.7751, 0.0887, 0.8583], ["O", 0.1331, 0.3436, 0.8156], ["Ga", 0.4011, 0.0708, 0.4572], ["O", 0.8971, 0.0791, 0.2308], ["O", 0.3834, 0.361, 0.9238], ["O", 0.4961, 0.1974, 0.5298], ["Ga", 0.3539, 0.3697, 0.3705], ["Ga", 0.4264, 0.299, 0.6281], ["O", 0.2101, 0.5722, 0.9236], ["Ga", 0.9209, 0.0636, 0.7763], ["Ga", 0.1377, 0.1438, 0.4864], ["O", 0.8799, 0.0833, 0.618], ["O", 0.4173, 0.5483, 0.3378], ["O", 0.5839, 0.4235, 0.0622], ["O", 0.0502, 0.1255, 0.8745], ["Ga", 0.5429, 0.624, 0.4056], ["O", 0.7022, 0.2577, 0.1717], ["O", 0.2878, 0.1917, 0.4277], ["Ga", 0.7256, 0.0511, 0.5716], ["Ga", 0.2718, 0.5439, 0.5863], ["O", 0.8725, 0.6697, 0.5086], ["O", 0.5334, 0.696, 0.5492], ["O", 0.1979, 0.4781, 0.356], ["O", 0.9503, 0.4764, 0.8859], ["Ga", 0.54, 0.3094, 0.1764], ["Ga", 0.4726, 0.7695, 0.1875], ["O", 0.5658, 0.228, 0.8968], ["O", 0.336, 0.2093, 0.7386], ["O", 0.6237, 0.0604, 0.7004], ["O", 0.1046, 0.5908, 0.1693], ["O", 0.3589, 0.7459, 0.9566], ["Ga", 0.8672, 0.3885, 0.2649], ["O", 0.1003, 0.0171, 0.3887], ["O", 0.076, 0.836, 0.1672], ["Ga", 0.2605, 0.2156, 0.1217], ["O", 0.5428, 0.5823, 0.8575], ["Ga", 0.8815, 0.838, 0.4912], ["O", 0.5057, 0.9498, 0.5313], ["O", 0.5931, 0.6899, 0.1046], ["Ga", 0.3199, 0.6916, 0.8123], ["O", 0.4213, 0.8119, 0.7219], ["O", 0.8524, 0.9227, 0.0184], ["O", 0.6933, 0.6001, 0.3367], ["Ga", 0.9755, 0.5881, 0.6028], ["O", 0.0313, 0.7155, 0.9677], ["Ga", 0.1722, 0.1948, 0.7564], ["O", 0.7289, 0.5647, 0.6861], ["O", 0.5908, 0.482, 0.5144], ["Ga", 0.7474, 0.3678, 0.04], ["O", 0.7209, 0.4031, 0.8782], ["Ga", 0.8863, 0.7675, 0.0073], ["O", 0.445, 0.9137, 0.105], ["O", 0.3084, 0.6852, 0.5006], ["O", 0.7738, 0.6643, 0.9312], ["O", 0.8531, 0.7119, 0.1591], ["O", 0.8949, 0.259, 0.7612], ["O", 0.3416, 0.4038, 0.5364], ["O", 0.538, 0.3748, 0.7212], ["Ga", 0.8995, 0.2622, 0.5967], ["Ga", 0.1316, 0.0502, 0.9939], ["Ga", 0.7158, 0.9666, 0.9563], ["Ga", 0.9782, 0.3069, 0.893], ["O", 0.1514, 0.3443, 0.0547], ["Ga", 0.8127, 0.548, 0.8216], ["O", 0.358, 0.5649, 0.7167], ["O", 0.1367, 0.7322, 0.3715], ["Ga", 0.2741, 0.6383, 0.3451], ["O", 0.2916, 0.341, 0.2204], ["O", 0.2021, 0.906, 0.9759], ["O", 0.1389, 0.088, 0.1469], ["Ga", 0.6059, 0.9362, 0.4029], ["Ga", 0.1511, 0.8718, 0.4538], ["O", 0.0325, 0.2707, 0.4959], ["O", 0.6881, 0.0967, 0.4224], ["Ga", 0.0639, 0.6039, 0.8584], ["O", 0.2931, 0.9296, 0.503], ["O", 0.4323, 0.0185, 0.8628]]}, "run_times": ["r²SCAN and HSE06 on the channel's crystal in our DFT code (8 atoms): 64 s on 16 vCPUs (AMD EPYC).", "melt, quench and vibrations of the glass with PET-MAD, 6 runs (120 atoms): 2,066 to 2,532 s each on 4 vCPUs (AMD EPYC).", "r²SCAN relaxation of the glass in our DFT code, 6 runs (120 atoms): 149 to 357 s each on 16 vCPUs (AMD EPYC, Intel Xeon).", "levels of the glass in our DFT code, once with HSE06 and twice with dielectric-dependent PBE0, 6 runs (120 atoms): 392 to 522 s each on 16 vCPUs (AMD EPYC).", "melt and quench of the insulator on the channel with PET-MAD, 10 runs (281 atoms): 713 to 1,673 s each on 16 vCPUs (AMD EPYC, Intel Xeon).", "r²SCAN relaxation of the stack in our DFT code, 10 runs (281 atoms): 298 to 769 s each on 16 vCPUs (AMD EPYC, Intel Xeon)."]}